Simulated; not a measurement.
{"formula": "Bi2CuSbO6", "space_group": "P2_1/c", "property": "point defect", "of": {"defect": "O vacancy", "site": ["O", "4e", 0.3316, 0.7179, 0.4405]}, "method": {"name": "r²SCAN supercell at one k-point, searched from several starting structures in PBEsol, corrected for its size, and set against HSE06's band edges", "program": "VASP 6.6.1, with our DFT code for the band edges and the permittivity, and pydefect 0.10.1 for the correction", "known_error": "Seven anion vacancies' levels were 0.6 eV from measured ones on average; formation energies were 0.5 eV off for Schottky and Frenkel pairs, nearly all in halides, and a like calculation of neutral oxygen vacancies was 0.8 eV off."}, "notes": ["Charges from +2 to 0 were calculated, in a supercell of 80 atoms whose images lie 11.1 Å apart. There, at one mean-value k-point, away from Γ, VASP relaxed nine defect structures with PBEsol, and then, with r²SCAN, the best at each charge that the defect held. A relaxation stops, often at its first step in the second functional, once it is predicted to gain under 4 meV more in the first or 8 meV in the second, and that gain is counted. One that runs out of steps may have up to 50 meV left. The size correction (after Kumagai and Oba) uses a static permittivity of 26 to 196 by axis. Of three sites it is on the one that is lowest at a charge of +2, by 0.16 and 0.22 eV in PBEsol. Its other charges were started only there, and on another site its levels may differ.", "In such a compound of Bi, HSE06's gap may be too wide as well as too narrow, and the levels' depths err with it. The edges' error also passes into the formation energies of charged states, and of those with a shallow or localised carrier.", "The remaining notes are on the crystal's structure and ground state.", "r²SCAN binds monovalent Cu in oxides too weakly against divalent Cu and the metal, by about 0.1 eV for each Cu atom in our test against measurement. So it makes Cu₂O unstable against CuO and Cu, though the real one is stable.", "r²SCAN puts Cu's and Ag's filled d levels too high, so such a compound's gap is typically 0.8 to 1.5 eV too narrow, and can close.", "With spin–orbit coupling a gap in r²SCAN is usually too narrow, so it needn't be nearer the real one than the gap without."], "caution": "Some of these results are doubtful; see the notes after them.", "structure": {"cell": {"a": 5.828, "b": 6.482, "c": 9.003, "beta": 126.53}, "sites": [["Bi", "4e", 0.257, 0.0576, 0.756], ["Cu", "2a", 0, 0, 0], ["Sb", "2d", 0.5, 0, 0.5], ["O", "4e", 0.1549, 0.1194, 0.4582], ["O", "4e", 0.3316, 0.7179, 0.4405], ["O", "4e", 0.362, 0.0478, 0.2347]], "relaxed_in": "r²SCAN", "starting_structure": "a calculated one from the Alexandria database"}, "values": {"host_band_gap_eV": 2.88, "stable_charges": [2, 0], "further_charges_may_be_stable": true, "transition_levels": [{"charges": "+2/0", "above_valence_band_eV": 1.13, "below_conduction_band_eV": 1.74}], "formation_energy_with_fermi_level_at_valence_band_top_eV": {"+2": -0.74, "0": 1.52}, "formation_energy_with_fermi_level_in_mid_gap_eV": 1.52, "growth_for_these_energies": {"favours_the_defect": "most", "chemical_potentials_from_elements_at_0_K_eV": {"O": -1.57}, "in_equilibrium_with": ["the phases into which the crystal would decompose, in its place", "elemental Cu", "solid Bi₂CuO₄ from the Materials Project", "solid BiSbO₄ from the Materials Project", "solid Bi₃SbO₇ from the Materials Project"]}, "opposite_growth": {"chemical_potentials_from_elements_at_0_K_eV": {"O": -1.54}, "in_equilibrium_with": ["the phases into which the crystal would decompose, in its place", "elemental Cu", "solid CuO from the Materials Project"], "adds_to_formation_energy_eV": 0.03}}, "ground_state": {"method": "r²SCAN", "program": "our DFT code", "energy_above_hull_meV_per_atom": 99, "magnetic_order": "none"}, "notes_on_the_results": {"notes": ["Aligned by the mean electrostatic potential, HSE06's valence-band top lies 0.93 eV below r²SCAN's, and its conduction-band bottom 0.17 eV above r²SCAN's, whose gap is 1.78 eV with the supercell's settings. These values leave out spin–orbit coupling, which narrows the ground state's gap by 0.37 eV. Unless it is said below, a deep level stays put while those edges move, so its depth changes by that edge's shift.", "The level (+2/0) is where those two charges cross, but the charge +1 may be stable between them, since not every starting structure settled in the search for a distortion that traps its electron. The charge of 0 may not be stable at all, since the state at a charge of +1 may lie lower.", "At a charge of +2, its nearest Sb (at first 1.99 Å away) moves about 0.3 Å outwards, and its nearest Bi (at first 2.30 Å away) moves about 0.3 Å outwards. At a charge of 0, its nearest Sb (at first 1.99 Å away) moves about 0.2 Å inwards, and its nearest Bi (at first 2.30 Å away) moves about 0.35 Å outwards.", "These energies put the crystal 99 meV per atom above its competing phases of other formulas, so it is taken as level with them, which narrows the chemical potentials' range or fixes them.", "No run was made at a negative charge, since the search stops where PBEsol shows no level of the defect's own for more electrons, so such a state isn't ruled out. Not every starting structure settled in the search for a distortion that traps an electron at a charge of +2, so a lower state at a charge of +1 may have been missed.", "These further numbers aren't settled. At a charge of +1 the search for a trapped electron found one that is bound by 1.34 eV, but its level reached the gap's other edge, where this method can't follow it. The distortion that traps the electron costs 0.68 eV, so that its light would peak at 0.85 eV. With a calculated band mass of 0.77 free-electron masses, a hydrogen-like model would bind the electron at a charge of +1 by roughly 0.015 eV.", "O₂ is taken as no richer than at 1000 K and 1 bar, and all else is at 0 K. With the Fermi level less than 0.37 eV above the valence-band top its energy is below zero, so it would form until it had pushed the Fermi level back. No growth is in equilibrium with so unstable a crystal. Its own atoms' chemical potentials are on average 0.10 eV higher than those that are used, and one element's may be many times that, which would shift the formation energies, but not the levels."]}, "run_times": {"this_property": ["Our DFT code, r²SCAN single point (20 atoms, 36 k-points): 15 s on 4 vCPUs (AMD EPYC).", "Our DFT code, HSE06 single point with band energies (20 atoms, 36 k-points, bands at 4 k-points): 81 s on 16 vCPUs (AMD EPYC).", "Our DFT code, r²SCAN single point with band energies (20 atoms, 80 k-points, bands at 4 k-points): 35 s on 4 vCPUs (Intel Xeon).", "Our DFT code, r²SCAN DFPT Γ-point phonons, permittivity and Born charges with their ground state (20 atoms, 54 k-points, further k-points of its own for the field's response): 2.1 min on 16 vCPUs (Intel Xeon).", "Our DFT code, r²SCAN DFPT Γ-point phonons with their ground state (20 atoms, 224 k-points): 2.3 min on 16 vCPUs (AMD EPYC).", "pydefect, finite-size charge corrections, 14 runs: 2 to 5 s each on 4 vCPUs (AMD EPYC), summing to 43 s.", "Its runs, timed or not, include those on the perfect crystal, and any on an element, but not those behind its hull of competing phases."]}}